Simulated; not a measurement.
{"formula": "BaO", "space_group": "Fm-3m", "property": "the electronic and static permittivities, Born charges and optical vibrations at Γ", "method": {"name": "a repeat of the dielectric response, starting from the crystal as relaxed in r²SCAN", "program": "VASP 6.6.1", "run_in": "r²SCAN", "the_first_calculation_was_run_in": "r²SCAN", "as_run": ["VASP calculated the response to a field from finite fields, and the vibrations at Γ from displacements in r²SCAN, for the crystal as our DFT code relaxed it."], "by_quantity": ["birefringence: r²SCAN, of the electrons alone, at long wavelengths; in size", "refractive index: r²SCAN, of the electrons alone, at long wavelengths"], "the_first_calculation_in_general": "Perturbation theory gives the electronic permittivity and, except in most magnets, the Born charges. Where it can't take the ground state's functional, another stands in. Harmonic vibrations give the ions' part. Against measurements, r²SCAN's electronic permittivity was typically 5% off (HSE06's 2%), at worst 31% high or 66% low, and the top frequency 3%. Across 120 crystals, r²SCAN's static permittivity was typically 4% off below 20, and 21% above. Our DFT code gives the electrons' response and force constants. A repeat uses VASP. Our own scripts take slopes where runs give only forces or Berry phases, impose symmetry and sum rules, find the modes, and apply Gonze and Lee's formulas.", "caveats": ["VASP's response to a field is on a fixed k-mesh, and unlike our DFT code's has no test of its own error."]}, "notes": ["VASP calculated the response to a field from finite fields, and the vibrations at Γ from displacements in r²SCAN, for the crystal as our DFT code relaxed it.", "VASP's response to a field is on a fixed k-mesh, and unlike our DFT code's has no test of its own error. We set its finite fields up to 2.5 times as strong as those from which VASP warns of tunnelling."], "values": {"electronic_permittivity": 3.88, "static_permittivity": 58.9, "refractive_index": 1.97, "birefringence": 0, "lowest_optical_vibration_at_Γ_in_cm⁻¹": 104, "highest_vibration_at_Γ_without_the_longitudinal_shift_in_cm⁻¹": 104, "highest_vibration_at_Γ_with_the_longitudinal_shift_in_cm⁻¹": 404}, "structure": {"cell": {"a": 5.544}, "sites": [["Ba", "4a", 0, 0, 0], ["O", "4b", 0.5, 0.5, 0.5]], "relaxed_in": "r²SCAN", "starting_structure": "a measured one from the Crystallography Open Database"}, "notes_on_the_results": {"notes": ["Electronic permittivity ε∞, with the ions held: 3.88. Well below the gap and above the vibrations, the mean gives a refractive index of 1.970.", "Born charges in e, as means over directions: Ba +2.71, O −2.71.", "Static permittivity, with the ions free and the cell held: 58.9. The ions' part comes from the vibration at 104 cm⁻¹, whose kinetic energy is 90% O and 10% Ba.", "Optical vibrations at Γ, without the longitudinal shift, in cm⁻¹: 104* (×3). Those marked * are infrared-active. With the field that a long polar wave brings, the highest frequency in any direction is 404 cm⁻¹."]}, "run_times": {"this_calculation": ["VASP, r²SCAN finite-field permittivity and Born charges with their ground state (2 atoms, 7×7×7 k-mesh): 12 min on 16 vCPUs (AMD EPYC).", "VASP, r²SCAN forces in one displaced cell for Γ phonons, 2 runs (2 atoms, 7×7×7 k-mesh): 18 to 19 s each on 16 vCPUs (Intel Xeon).", "Together these used 3.3 vCPU-hours."]}}